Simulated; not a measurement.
{"formula": "Li5ScPd6", "space_group": "Cmmm", "property": "orbital make-up of the electronic states", "method": {"name": "r²SCAN, with Löwdin's projections of the states", "program": "our DFT code", "known_error": "In our tests on 61 crystals, our DFT code and VASP agreed within 0.05 eV on a centre and 1 point on a share nine times in ten, but another choice of orbitals often changes a share by 10 to 60% of itself, and typically moves a centre by 0.1 eV, or by 0.3 for an early metal's d and 0.7 for a metal's p."}, "notes": ["Our DFT code projects the states on free atoms' orbitals, made orthogonal by Löwdin's method, and our own script averages over energy, so counts and shares are approximate.", "A shell's centre is the mean energy of the middle 80% of its filled states, over all its element's atoms, and its marks are the means around their 10% and 90% points. Its count includes its share of the bonds, so a formally empty shell has one too.", "Energies are from the Fermi level, and states are counted down to −12 eV, or −17 for Sc 3d. A shell may have gaps between its marks, so its centre is a mean and needn't be a level. Weight in a distant band can pull a mark far out, and the centre too.", "Densities of states are of both spins, and are converged to about 5%, except beside narrow peaks and in dips. Those at the Fermi level are averaged over about 0.1 eV, so beside a steep edge they take in its tail.", "The d shell of Sc is wide enough to take in part of the neighbours' states, so its weight in the filled states and at the Fermi level can be too high."], "caution": "Some of these results are doubtful; see the notes after them.", "structure": {"cell": {"a": 4.274, "b": 12.71, "c": 6.11}, "sites": [["Li", "2a", 0, 0, 0], ["Li", "4i", 0, 0.333, 0], ["Li", "4j", 0, 0.3302, 0.5], ["Sc", "2d", 0, 0, 0.5], ["Pd", "4l", 0, 0.5, 0.2382], ["Pd", "8n", 0, 0.169, 0.2447]], "relaxed_in": "r²SCAN", "starting_structure": "a calculated one from the Alexandria database"}, "values": {"filled_shells": {"Sc 3d": {"electrons_per_atom": 1.7, "centre_eV": -2.86, "lower_mark_eV": -4.1, "upper_mark_eV": -0.6}, "Pd 4d": {"electrons_per_atom": 9.5, "centre_eV": -2.8, "lower_mark_eV": -3.9, "upper_mark_eV": -1.6}}, "states_at_the_fermi_level_per_eV_per_atom": 0.21, "mean_states_per_eV_per_atom_in_ranges_from_the_fermi_level": {"−1.5 to 0 eV": 0.37, "−0.3 to 0 eV": 0.22, "0 to 0.3 eV": 0.22, "0 to 1.5 eV": 0.31}, "shares_at_the_fermi_level_percent": {"Pd 4d": 22, "Sc 3d": 13, "the rest": 66}, "states_at_the_fermi_level_per_eV_per_atom_of_its_element": {"Sc 3d": 0.32, "Pd 4d": 0.091}}, "ground_state": {"method": "r²SCAN", "program": "our DFT code", "energy_above_hull_meV_per_atom": 0, "magnetic_order": "none"}, "notes_on_the_results": {"notes": ["Within 1.5 eV of the Fermi level the density of states, per eV and atom and averaged over about 0.1 eV, is highest (0.87) at the lower end of that range. Within 1.5 eV of the Fermi level it is lowest (0.21) at the Fermi level.", "The rest of the states lies in shells that aren't named, such as most elements' outer s, or in no orbital, as between the atoms. At the Fermi level it is so large that the named shells are a poor description. Most metals' empty p shells aren't projected on, so their neighbours' counts and shares take in part of that weight."]}, "run_times": {"this_property": ["Our DFT code, r²SCAN single point with density of states (12 atoms, 486 k-points, 2,816-point k-mesh for the density of states): 54 s on 16 vCPUs (Intel Xeon)."]}}